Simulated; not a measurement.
{"material": "Pm-3m HfRu(111) on P6₃/mcm Sc₅Ge₃(0001)", "family": "joints between two conductors", "design": {"substrate": "Sc5Ge3", "film": "HfRu", "fit": 1}, "method": "One abrupt interface between two stoichiometric slabs in vacuum, at 0 K, with the film strained to the substrate. Indices are on the axes of each space group's standard setting. Each crystal was relaxed beforehand in r²SCAN+rVV10 in VASP. The learned potential PET-MAD ranked its faces and endings, and with D3 chose the arrangement, and but for magnetic metals and some other magnets set the film's thinning and inner displacements and each slab's far face, which DFT holds as they are. r²SCAN+rVV10 in our DFT code (PAW, 480 eV, dipole correction) relaxed up to 6 Å on each side of the interface, and the same atoms of each slab alone, for up to three pairs of endings. The values are those of the pair with the highest work of separation less the cost of its two cuts, which is the potential's less what the bare slabs gain in DFT.", "check_against_measurements": {"summary": "The works were compared with published values for 30 pairs. The 6 pairs of solid elements, whose values rest on estimated surface energies, were 0.27 J/m² off (root mean square), but the 24 of a metal on a carbide, nitride or boride, mostly measured as liquid drops and then raised by 28% (the median by which the solid metals' calculated surface energies exceed their liquids' measured surface tensions), were 1.3 J/m² too high on average, and their differences hardly beat predicting none (1.15 against 1.26 J/m²). The work functions of 41 faces, nearly all of elements, were 0.31 eV off, and 0.11 eV too low on average. Works between other compounds, and the distance, are unchecked. About a fifth of the library was added after this comparison: most of its magnets, ordered alloys and semimetals, every crystal of over 24 atoms, and those with Pr, Nd or a noble gas.", "properties": {"work of separation": {"bar": "missed, with an error in a change of 1.18 J/m², against a bar of 0.45 and 1.44 for predicting no change", "least_change_taken_as_resolved": "1.45 J/m²"}, "contact potential": {"bar": "missed, with an error in a change of 0.41 eV, against a bar of 0.30 and 0.82 for predicting no change", "least_change_taken_as_resolved": "0.45 eV"}}}, "warnings": ["Nothing tests how far the two crystals would react in time, or whether this interface could be grown. Other faces, endings or oxygen contents can give very different values."], "substrate": {"formula": "Sc5Ge3", "space_group": "P6_3/mcm", "lattice_lengths_A": [7.926, 7.926, 5.889], "face": "(0001)", "cells_in_the_ending": 1, "outer_planes_before_relaxing": "Sc₂, Sc₃Ge₃ at 1.5 Å, Sc₂ at 2.9 Å", "on_the_relaxed_bare_face": "each element's outermost atom lies at a depth of 0.0 Å for Sc and 1.3 Å for Ge", "bare_work_function_eV": 2.44}, "film": {"formula": "HfRu", "space_group": "Pm-3m", "lattice_lengths_A": [3.219, 3.219, 3.219], "face": "(111)", "cells_in_the_ending": 1, "outer_planes_before_relaxing": "Ru, Hf at 0.9 Å, Ru at 1.9 Å, Hf at 2.8 Å", "on_the_relaxed_bare_face": "each element's outermost atom lies at a depth of 0.0 Å for Ru and 0.7 Å for Hf", "note": "The lattice lengths are the unstrained crystal's, and the bare levels the strained film's.", "bare_work_function_eV": 4.2}, "fit": "3 cells of HfRu(111) on 1 of Sc₅Ge₃(0001), with [1-21] along [11-20], in 54.4 Å² and 74 atoms; the film is strained by +0.5% and +0.5% in the plane and −0.3% along its normal", "values": {"work_of_separation_J_per_m2": 4.54, "shortest_distance_across_A": 2.56, "contact_potential_eV": 1.76}, "standard_errors": {}, "definitions": {"work_of_separation_J_per_m2": "The energy to part the interface into two relaxed slabs, with the film still strained.", "shortest_distance_across_A": "The shortest distance between an atom of the substrate and one of the film.", "contact_potential_eV": "The film's work function less the substrate's, on the bare faces that join."}, "search": ["the learned potential PET-MAD, with D3's dispersion, relaxed 96 placings of 6 pairs of endings, and has a work of separation of 4.58 J/m² for this one", "Sc₅Ge₃ ends, before relaxing and in one cell of its face, in Sc₂, Sc₃Ge₃ at 1.5 Å, Sc₂ at 2.9 Å", "HfRu ends, before relaxing and in one cell of its face, in Ru, Hf at 0.9 Å, Ru at 1.9 Å, Hf at 2.8 Å"], "other_endings": ["in the same DFT with Sc₅Ge₃ ending in Sc, Sc₃Ge₃ at 1.5 Å, Sc₂ at 2.9 Å (the cut goes through a plane of Sc₂, and leaves it partly filled, with Sc), which ranks 0.53 J/m² behind: contact potential +1.50 eV and work of separation 4.00 J/m², with a bare work function of 2.70 eV for Sc₅Ge₃ and Ru–Ge nearest across (its joined cell's furthest atom, of Sc, moved 2.67 Å; less sure, for a rearranged joined cell)", "in the same DFT with Sc₅Ge₃ ending in Sc₃Ge₃, Sc₂ at 1.5 Å, Sc₃Ge₃ at 2.9 Å, which ranks 0.55 J/m² behind: contact potential −0.01 eV and work of separation 3.99 J/m², with a bare work function of 4.21 eV for Sc₅Ge₃ and Ru–Sc nearest across (its joined cell's furthest atom, of Ru, moved 0.33 Å)"], "bonding": "shortest distance across 2.56 Å (Ru–Ge, the film's atom first); contacts within 1.17 times their covalent radii and 0.7 Å of both atoms' shortest: Ru–Ge 5.5 per nm² at 2.56–2.58 Å, Ru–Sc 14.7 per nm² at 2.77–2.79 Å, Hf–Sc 16.5 per nm² at 3.20–3.30 Å", "structure": {"cell_A": [[7.926, 0.0, 0.0], [-3.963, 6.864, 0.0], [0.0, 0.0, 36.0]], "symbols": "Sc Sc Sc Ge Ge Ge Sc Sc Sc Sc Sc Ge Ge Ge Sc Sc Sc Sc Sc Ge Ge Ge Sc Sc Sc Sc Sc Ge Ge Ge Sc Sc Hf Ru Hf Ru Hf Ru Hf Ru Hf Ru Hf Ru Hf Ru Hf Ru Hf Ru Hf Ru Hf Ru Hf Ru Hf Ru Hf Ru Hf Ru Hf Ru Hf Ru Hf Ru Hf Ru Hf Ru Hf Ru", "substrate_atoms": 32, "positions_from_the_learned_potential_A": [[-1.04, 1.81, 6.53], [-1.88, 6.86, 6.52], [2.92, 5.06, 6.53], [5.46, 4.27, 6.53], [4.93, 0.0, 6.54], [1.5, 2.59, 6.53], [3.96, 2.29, 7.72], [-0.0, 4.57, 7.72], [-2.99, 5.19, 9.34], [5.99, 0.0, 9.34], [0.97, 1.68, 9.33], [-1.55, 2.69, 9.32], [3.1, 0.0, 9.31], [2.41, 4.18, 9.32], [0.0, 4.58, 10.76], [3.96, 2.29, 10.76], [-0.95, 1.65, 12.27], [-2.06, 6.86, 12.26], [3.01, 5.21, 12.26], [-2.41, 4.17, 12.22], [4.82, 0.0, 12.22], [1.56, 2.69, 12.22], [3.96, 2.29, 13.66], [0.0, 4.58, 13.66], [-2.99, 5.18, 15.21], [5.98, 0.0, 15.23], [0.97, 1.69, 15.21], [6.34, 2.74, 15.08], [3.17, 0.0, 15.08], [2.38, 4.12, 15.09], [-0.01, 4.58, 16.68], [3.96, 2.29, 16.68], [1.31, 2.3, 29.48], [2.63, 0.01, 28.56], [3.95, 2.3, 27.81], [1.31, 2.3, 26.83], [2.63, 0.01, 25.9], [3.95, 2.3, 24.96], [1.31, 2.29, 24.02], [2.63, 0.01, 23.09], [3.96, 2.29, 22.16], [1.31, 2.29, 21.24], [2.65, 0.0, 20.29], [3.95, 2.29, 19.42], [1.26, 2.2, 18.42], [-1.32, 6.86, 17.57], [5.27, 4.59, 29.48], [6.59, 2.3, 28.56], [-0.01, 4.59, 27.81], [5.27, 4.58, 26.83], [6.59, 2.3, 25.9], [-0.01, 4.58, 24.96], [5.27, 4.58, 24.02], [6.6, 2.29, 23.09], [-0.01, 4.58, 22.16], [5.27, 4.59, 21.24], [6.59, 2.31, 20.29], [-0.01, 4.58, 19.42], [5.23, 4.66, 18.42], [6.59, 2.3, 17.57], [5.27, 0.01, 29.48], [2.63, 4.59, 28.56], [7.91, 0.01, 27.81], [5.27, 0.01, 26.83], [2.63, 4.58, 25.9], [7.92, 0.01, 24.96], [5.27, 0.01, 24.02], [2.63, 4.58, 23.09], [7.92, 0.01, 22.15], [5.28, 0.0, 21.24], [2.62, 4.56, 20.29], [7.92, 0.0, 19.43], [5.37, 0.0, 18.42], [2.62, 4.56, 17.57]], "relaxed_positions_A": [[-1.04, 1.81, 6.53], [-1.88, 6.86, 6.52], [2.92, 5.06, 6.53], [5.46, 4.27, 6.53], [4.93, 0.0, 6.54], [1.5, 2.59, 6.53], [3.96, 2.29, 7.72], [-0.0, 4.57, 7.72], [-2.99, 5.19, 9.34], [5.99, 0.0, 9.34], [0.97, 1.68, 9.33], [-1.55, 2.69, 9.32], [3.1, 0.0, 9.31], [2.41, 4.18, 9.32], [0.0, 4.58, 10.76], [3.96, 2.29, 10.76], [-0.95, 1.66, 12.28], [-2.05, 6.87, 12.27], [3.01, 5.21, 12.29], [-2.4, 4.17, 12.24], [4.81, 0.01, 12.23], [1.56, 2.7, 12.24], [3.97, 2.3, 13.69], [0.0, 4.59, 13.69], [-2.98, 5.17, 15.24], [5.96, 0.01, 15.24], [0.98, 1.7, 15.23], [6.35, 2.74, 15.13], [3.16, 0.01, 15.13], [2.39, 4.13, 15.13], [-0.01, 4.58, 16.73], [3.96, 2.28, 16.73], [1.3, 2.27, 29.54], [2.62, -0.01, 28.62], [3.94, 2.27, 27.87], [1.3, 2.27, 26.89], [2.62, -0.02, 25.96], [3.94, 2.27, 25.02], [1.3, 2.27, 24.08], [2.63, -0.02, 23.15], [3.95, 2.28, 22.22], [1.31, 2.28, 21.32], [2.65, -0.01, 20.35], [3.95, 2.29, 19.5], [1.27, 2.2, 18.48], [-1.3, 6.86, 17.66], [5.27, 4.56, 29.54], [6.58, 2.27, 28.62], [-0.02, 4.56, 27.87], [5.26, 4.56, 26.89], [6.59, 2.27, 25.96], [-0.02, 4.56, 25.02], [5.27, 4.56, 24.08], [6.59, 2.27, 23.15], [-0.01, 4.56, 22.22], [5.27, 4.57, 21.32], [6.58, 2.3, 20.35], [-0.01, 4.57, 19.5], [5.23, 4.65, 18.48], [6.58, 2.31, 17.66], [5.27, -0.01, 29.54], [2.62, 4.56, 28.62], [7.91, -0.01, 27.87], [5.26, -0.02, 26.89], [2.62, 4.56, 25.96], [7.91, -0.02, 25.02], [5.27, -0.02, 24.08], [2.63, 4.56, 23.15], [7.91, -0.01, 22.21], [5.27, -0.01, 21.32], [2.62, 4.55, 20.35], [7.92, -0.0, 19.53], [5.37, -0.0, 18.48], [2.62, 4.55, 17.65]], "largest_force_eV_per_A": 0.013}, "run_times": ["structure search with the learned potential PET-MAD and D3 (74 atoms): 238 s on 16 vCPUs (AMD EPYC).", "r²SCAN+rVV10 relaxation of a slab in our DFT code, 7 runs (32 to 74 atoms): 29 to 292 s each on 16 vCPUs (AMD EPYC, Intel Xeon).", "r²SCAN+rVV10 single point of a slab in our DFT code, 7 runs (32 to 74 atoms): 39 to 376 s each on 16 vCPUs (AMD EPYC, Intel Xeon)."]}